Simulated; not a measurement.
{"formula": "Ti2PdIn", "space_group": "P4/mmm", "property": "magnetic ordering temperature, exchange couplings and magnons", "method": {"name": "r²SCAN linear response, with a classical Monte Carlo", "program": "The DFT code and UppASD 6.0.2"}, "notes": ["The spins are turned slightly, with all the electrons free to relax, and the energy is mapped on E = −Σ J e·e over pairs of unit vectors, so a positive J favours parallel spins.", "The Curie–Weiss temperature is much rougher than an ordering temperature, and can have the wrong sign where couplings compete.", "A coupling's neighbours are the number of such pairs that an atom of its first site has, on average.", "The remaining notes are on the crystal's structure and ground state.", "r²SCAN can give a metal moments that are too large, or that the real one lacks, and can choose the wrong order."], "caution": "Some of these results are doubtful; see the notes after them.", "structure": {"cell": {"a": 4.038, "c": 4.229}, "sites": [["Ti", "2e", 0, 0.5, 0.5], ["Pd", "1a", 0, 0, 0], ["In", "1c", 0.5, 0.5, 0]], "relaxed_in": "r²SCAN", "starting_structure": "a calculated one from the Alexandria database"}, "values": {"neel_temperature_K": 153, "mean_field_temperature_K": 313, "curie_weiss_temperature_K": 261, "model_keeps_the_order": true, "magnon_bandwidth_meV": 422, "mean_spins_with_what_they_induce_μB": {"Ti": 1.01}, "chief_couplings": [{"pair": "Ti–Ti", "distance_Å": 2.86, "neighbours": 4, "spins": "parallel", "J_meV": 24.6}, {"pair": "Ti–Ti", "distance_Å": 4.04, "neighbours": 2, "spins": "parallel", "J_meV": -5.2}, {"pair": "Ti–Ti", "distance_Å": 4.04, "neighbours": 2, "spins": "parallel", "J_meV": -1.1}, {"pair": "Ti–Ti", "distance_Å": 4.23, "neighbours": 2, "spins": "opposed", "J_meV": 1.7}, {"pair": "Ti–Ti", "distance_Å": 5.1, "neighbours": 8, "spins": "opposed", "J_meV": -3.4}, {"pair": "Ti–Ti", "distance_Å": 5.71, "neighbours": 4, "spins": "parallel", "J_meV": -3.4}, {"pair": "Ti–Ti", "distance_Å": 5.85, "neighbours": 8, "spins": "opposed", "J_meV": 2.1}]}, "ground_state": {"method": "r²SCAN", "program": "dft", "energy_above_hull_meV_per_atom": 11, "magnetic_order": "antiferromagnetic", "kind_of_order_is_decided_in_this_method": false}, "notes_on_the_results": {"notes": ["In this calculation it is a metal.", "All of one atom's couplings add up to: Ti +80.8 meV. In such a sum each counts as positive where it favours this order. The model fades them out between 12 and 24 Å, and each sum is of the faded ones, though the chief couplings are given whole. In the model, parallel spins lie 6.7 meV per spin above this order, with the structure held.", "In the model this order is stable against every small turn, so no spiral, canting or other order lies lower.", "Moments this small change their size as they turn, which the model leaves out, so the temperatures may be wrong by a factor of two or more. Couplings that oppose this order cancel 47% of those that favour it. The Monte Carlo's figure is sensitive to errors in that share.", "The magnons are from linear spin-wave theory without anisotropy, and long waves travel at 10.0 km/s. But the long waves depend too much on distant couplings for that to be given as a value. The higher magnons would be broadened by the electrons' spin flips. The model holds these small moments at a fixed size, so its magnons may be far off.", "The response is on a k-mesh of 576 points, with a smearing of 0.1 eV.", "A metal's distant couplings converge slowly. In our test on 142 metals of up to 16 atoms, by the force theorem, a k-mesh 1.5 times as fine, with the couplings faded out by 36 Å, changed the mean-field temperature by a median 1%. It changed those stiffnesses and magnon speeds that we would give as values by a median 3%, and one in ten by over 14%, and it reversed the order's stability against small turns in 9 of the metals.", "With all its spins parallel, the crystal lies 2.9 meV per spin above this order in r²SCAN, which is far less than in the model. The long magnons' speed rests on that energy, so the model's is doubtful.", "The remaining notes are on the crystal's structure and ground state.", "The magnetic order is undecided, since the lowest states are too close to rank with confidence."]}, "run_times": {"this_property": ["r²SCAN single point (8 atoms, 100 k-points, spin-polarised, light settings): 12 s on 4 vCPUs (AMD EPYC).", "r²SCAN single point with exchange couplings (8 atoms, 576 k-points, spin-polarised): 10 min on 8 vCPUs (Intel Xeon).", "UppASD, classical Heisenberg Monte Carlo temperature scan with the model's ground state and spin waves (4 spins and 3,356 couplings per cell, supercells of some thousands of spins): 6.5 min on 4 vCPUs (AMD EPYC).", "Together these used 1.8 vCPU-hours."]}}